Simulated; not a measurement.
{"formula": "CoRuS2", "space_group": "P-4m2", "property": "Mössbauer parameters", "of": {"nucleus": "99Ru"}, "method": {"name": "r²SCAN+rVV10", "program": "dft", "known_error": "In our tests its isomer shifts missed 11 measured ones by 0.06 mm/s on average, of a range of 1.9."}, "notes": ["The parameters are for atoms at rest. Velocities are for the γ ray of 89.4 keV. The coupling is eQVzz, for the excited level's tabulated quadrupole moment Q of +231 mb (Stone, IAEA, INDC(NDS)-0833, 2021).", "The isomer shift is against Ru metal, from the density at the nucleus by a straight line that is fitted to the measured shifts of 11 sites. Four of those are complex ions, which we calculated in salts of our own choice. We haven't compared this nucleus's calculated couplings with measured ones.", "The remaining notes are on the crystal's structure and ground state.", "r²SCAN puts the magnetic metals Cr, Fe and Co too low in energy beside many of their compounds, so this crystal's energy above the hull may be too high."], "structure": {"cell": {"a": 3.681, "c": 4.961}, "sites": [["Co", "1a", 0, 0, 0], ["Ru", "1b", 0.5, 0.5, 0], ["S", "2g", 0, 0.5, 0.2556]], "relaxed_in": "r²SCAN+rVV10", "starting_structure": "a calculated one from the Alexandria database"}, "values": {"sites": {"Ru": {"isomer_shift_mm_per_s": -0.33, "quadrupole_coupling_mm_per_s": 0.06, "Vzz_1e21_V_per_m2": 0.78, "asymmetry": 0, "Vzz_axis": "along c"}}}, "ground_state": {"method": "r²SCAN+rVV10", "program": "dft", "energy_above_hull_meV_per_atom": 189, "magnetic_order": "none"}, "notes_on_the_results": {"notes": ["By Löwdin's projections, Ru's d orbitals hold 7.35 electrons, and dxy + dx²−y² − (dxz + dyz)/2 − dz² is −0.22, with z along the axis of Vzz. These counts move charge from anions to cations, so they compare only between sites with like neighbours, and to about 0.03 electron. A positive imbalance makes Vzz more positive, but uneven p orbitals, which aren't counted, often outweigh it."]}, "run_times": {"this_property": ["r²SCAN+rVV10 single point with electric field gradients, 2 runs (4 atoms): 9 s (5,632 k-points) and 23 s (14,400 k-points) on 16 vCPUs (AMD EPYC).", "r²SCAN+rVV10 single point (4 atoms, 3,042 k-points): 26 s on 4 vCPUs (AMD EPYC).", "Together these used 10 vCPU-minutes."]}}